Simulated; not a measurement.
{"formula": "Zr2GeC", "space_group": "P6_3/mmc", "property": "orbital make-up of the electronic states", "method": {"name": "r²SCAN, with Löwdin's projections of the states", "program": "our DFT code", "known_error": "In our tests on 61 crystals, our DFT code and VASP agreed within 0.05 eV on a centre and 1 point on a share nine times in ten, but another choice of orbitals often changes a share by 10 to 60% of itself, and typically moves a centre by 0.1 eV, or by 0.3 for an early metal's d and 0.7 for a metal's p."}, "notes": ["Our DFT code projects the states on free atoms' orbitals, made orthogonal by Löwdin's method, and our own script averages over energy, so counts and shares are approximate.", "A shell's centre is the mean energy of the middle 80% of its filled states, over all its element's atoms, and its marks are the means around their 10% and 90% points. Its count includes its share of the bonds, so a formally empty shell has one too.", "Energies are from the Fermi level, and states are counted down to −17 eV. A shell may have gaps between its marks, so its centre is a mean and needn't be a level. Weight in a distant band can pull a mark far out, and the centre too.", "Densities of states are of both spins, and are converged to about 5%, except beside narrow peaks and in dips. Those at the Fermi level are averaged over about 0.1 eV, so beside a steep edge they take in its tail.", "The rest of the states lies in shells that aren't named, such as most elements' outer s, or in no orbital, as between the atoms. Most metals' empty p shells aren't projected on, so their neighbours' counts and shares take in part of that weight."], "structure": {"cell": {"a": 3.343, "c": 13.69}, "sites": [["Zr", "4f", "1/3", "2/3", 0.593], ["Ge", "2c", "1/3", "2/3", 0.25], ["C", "2a", 0, 0, 0]], "relaxed_in": "r²SCAN", "starting_structure": "a calculated one from the Open Quantum Materials Database"}, "values": {"filled_shells": {"Zr 4d": {"electrons_per_atom": 2.9, "centre_eV": null, "lower_mark_eV": null, "upper_mark_eV": -0.6}, "Ge 4s": {"electrons_per_atom": 1.5, "centre_eV": -8.62, "lower_mark_eV": -10.0, "upper_mark_eV": -5.5}, "Ge 4p": {"electrons_per_atom": 2.8, "centre_eV": -2.68, "lower_mark_eV": -5.5, "upper_mark_eV": -1.2}, "C 2p": {"electrons_per_atom": 3.3, "centre_eV": -3.32, "lower_mark_eV": -4.6, "upper_mark_eV": -2.3}}, "states_at_the_fermi_level_per_eV_per_atom": 0.39, "mean_states_per_eV_per_atom_in_ranges_from_the_fermi_level": {"−1.5 to 0 eV": 0.31, "−0.3 to 0 eV": 0.38, "0 to 0.3 eV": 0.37, "0 to 1.5 eV": 0.43}, "shares_at_the_fermi_level_percent": {"Zr 4d": 74, "Ge 4p": 17, "C 2p": 3, "Ge 4s": 1, "the rest": 4}, "states_at_the_fermi_level_per_eV_per_atom_of_its_element": {"Zr 4d": 0.58, "Ge 4s": 0.012, "Ge 4p": 0.27, "C 2p": 0.053}}, "ground_state": {"method": "r²SCAN", "program": "our DFT code", "energy_above_hull_meV_per_atom": 43, "magnetic_order": "none"}, "notes_on_the_results": {"notes": ["Part of Zr 4d lies far down, among the s bands, which pull its lower mark down to −7.9 eV, and can pull its centre too, which comes out at −2.86 eV, so neither is given as a value.", "Within 1.5 eV of the Fermi level the density of states, per eV and atom and averaged over about 0.1 eV, is highest (0.51) at +0.95 eV. Within 1.5 eV of the Fermi level it is lowest (0.23) at −0.70 eV."]}, "run_times": {"this_property": ["Our DFT code, r²SCAN single point with density of states (8 atoms, 432 k-points, 2,645-point k-mesh for the density of states): 32 s on 4 vCPUs (AMD EPYC)."]}}